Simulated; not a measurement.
{"formula": "Sc3ZrAg2", "space_group": "P4/mmm", "property": "Bader charges", "method": {"name": "r²SCAN, with Bader's analysis of the density", "program": "our DFT code", "known_error": "In our tests on over 100 crystals, our DFT code's and VASP's mean charges of an element differed by 0.01 e in the median, and by about 0.3 e at most, in perchlorates, where our DFT code's match a calculation with all the electrons."}, "notes": ["Sites are numbered by element in the order of the structure's list, and are given only where an element's atoms differ by 0.05 e or more.", "A Bader charge is not an oxidation state: in a salt it's usually smaller, and in an alloy it also counts how the atoms share the space.", "Our own script averages the atoms' charges, and gives any maximum of the density on a bond between two like atoms of a non-metal or metalloid to those atoms.", "Electrons between the atoms, as in an electride, count as an atom's unless the density has a maximum there."], "structure": {"cell": {"a": 3.333, "c": 11.45}, "sites": [["Sc", "1a", 0, 0, 0], ["Sc", "2g", 0, 0, 0.3111], ["Zr", "1d", 0.5, 0.5, 0.5], ["Ag", "2h", 0.5, 0.5, 0.1551]], "relaxed_in": "r²SCAN", "starting_structure": "a calculated one from the Alexandria database"}, "values": {"mean_charges_e": {"Sc": 1.36, "Zr": -0.95, "Ag": -1.56}, "charges_of_unlike_sites_e": {"Sc1": 1.55, "Sc2": 1.26}, "mean_basin_volumes_Å3": {"Sc": 13.1, "Zr": 32.0, "Ag": 27.9}}, "ground_state": {"method": "r²SCAN", "program": "our DFT code", "energy_above_hull_meV_per_atom": 22, "magnetic_order": "none"}, "run_times": {"this_property": ["Our DFT code, r²SCAN single point with Bader charges (6 atoms, 726 k-points): 18 s on 4 vCPUs (AMD EPYC)."]}}